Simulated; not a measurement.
{"formula": "La2Pd3PtAl4", "space_group": "P-4m2", "property": "optical response and colour of a metal", "method": {"name": "r²SCAN", "program": "dft", "known_error": "In our tests on 21 metals, its reflectance near 633 nm missed the measured one by 4 percentage points in the median, but by 19 to 28 in copper, TiN and AuAl₂, and in an earlier test by 38 in VN."}, "notes": ["The spectrum is that of independent particles, without local fields or spin–orbit coupling. The free electrons' damping isn't calculated, but taken as 0.1 eV. The transitions between bands are smeared by 0.1 eV, and their lifetimes, which would smooth peaks and dips, are left out.", "A reflectance is a flat surface's at normal incidence, and the colour is that of its mirror reflection in daylight. They and ε are means over polarisations. The film is free-standing and has that mean ε, and the sunlight is AM1.5G. The sphere is far smaller than the wavelength, and a value for a range is a mean over photon energy.", "r²SCAN misplaces the f levels of La, so the transitions from or to them are unreliable.", "The lowest plasmon is taken as the first energy at which ε₁ rises through zero with an ε₂ under 2, or under 5 if that zero is sharp. The strongest peak of energy loss can lie far higher. Over 8 eV ε₁ often grazes zero, so the plasmon can be many eV wide, and another zero could have counted. Its energy hasn't been tested against measurement."], "structure": {"cell": {"a": 4.396, "c": 10.178}, "sites": [["La", "2g", 0, 0.5, 0.2477], ["Pd", "1a", 0, 0, 0], ["Pd", "2g", 0, 0.5, 0.6297], ["Pt", "1b", 0.5, 0.5, 0], ["Al", "1c", 0.5, 0.5, 0.5], ["Al", "1d", 0, 0, 0.5], ["Al", "2g", 0, 0.5, 0.8782]], "relaxed_in": "r²SCAN", "starting_structure": "a calculated one from the Alexandria database"}, "values": {"unscreened_plasma_energy_of_free_electrons_eV": 4.29, "least_unscreened_plasma_energy_over_polarisations_eV": 2.85, "polarisation_of_plasmon_and_onset": "across c", "lowest_plasmon_eV": 12.35, "interband_onset_eV": null, "reflectance_percent": {"450 nm": 48, "550 nm": 60, "633 nm": 62, "650 nm": 62}, "permittivity_at_633_nm": {"ε1": -7.4, "ε2": 13}, "interband_ε2": {"0.5 eV": 95, "0.75 eV": 52, "1 eV": 32, "1.25 eV": 24, "1.5 eV": 17, "2 eV": 13, "3 eV": 5.2, "5 eV": 6.5}, "plasmonic_quality_−ε1/ε2_at_633_nm": 0.56, "colour_CIELAB": {"L*": 82, "a*": -2, "b*": 11, "C*": 11}, "sunlight_absorbed_by_an_opaque_piece_percent": 34, "daylight_through_a_10_nm_film_percent": 36, "width_of_hyperbolic_range_eV": 0.0, "absorption_of_a_small_sphere_in_water_um2_per_um3": {"400 to 700 nm": 30, "700 to 1350 nm": 5.2}, "mean_interband_ε2_from_800_to_2500_nm": 38}, "ground_state": {"method": "r²SCAN", "program": "dft", "energy_above_hull_meV_per_atom": 25, "magnetic_order": "none"}, "notes_on_the_results": {"notes": ["The free electrons' plasma energy is 4.29 eV (4.9 across c and 2.9 along c). The plasmon is given for light polarised across c, where the crystal conducts best. That polarisation's ε₁ first rises through zero at 3.17 eV, but with an ε₂ of 5.4 that is too damped to count as a plasmon. The lowest zero that is sharp, or has little loss, is the plasmon at 12.35 eV.", "Up to 8 eV, the mean ε₂ of the transitions between bands has a local peak of 8.7 at 3.8 eV. For light polarised across c, the ε₂ of the transitions between bands is already over 1 at 0.3 eV, the lowest energy that is looked at, so no onset is given. A clear window, in which it stays under 1 just above the plasmon, is looked for only where the plasmon lies under 5 eV.", "At 633 nm, depending on the polarisation, it reflects 59% across c and 68% along c, a contrast of 9 points.", "Between 0.5 and 5 eV, a small sphere of it in water absorbs with its most prominent peak at 2.89 eV, where its cross-section for each volume is 50 μm² per μm³ and ε is −2.8 + 5.6i for the polarisation that absorbs most. By 5 eV that cross-section has risen further, to 70. The sphere's plasmon needs ε₁ near −3.5 and a small ε₂.", "From 4.62 eV to 5.54 eV, ε₁ is negative for one polarisation and positive for another, and that is the widest of several such stretches. But to count as hyperbolic it has to be larger in size than ε₂ in both, and no such range is 0.05 eV wide. Within that stretch it comes nearest at 5.17 eV, where ε is −0.55 + 5.7i across c and 0.65 + 7.0i along c."]}, "run_times": {"this_property": ["r²SCAN single point with independent-particle optics (10 atoms, 294 k-points, 147-point k-mesh for the optics, 159 bands, k·p interpolation between the k-points): 1.7 min on 4 vCPUs (AMD EPYC)."]}}